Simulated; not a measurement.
{"property": "hyperfine couplings of a paramagnetic defect, as ESR and ENDOR would see them", "host": "orthorhombic Si₂N₂O", "formula": "Si2N2O", "defect": "N on a site of O next to N on a site of O", "symbol": "N_O–N_O", "charge": 1, "spin_S": "1/2", "method": "Every coupling is calculated by DFT, and not measured, in the plane-wave PAW program VASP 6.6.1 (a patched build), with the tensors as in Szász, Hornos, Marsman and Gali (Phys. Rev. B 88, 075202). Each is under its method's name: the screened hybrid HSE06; DD-PBE0, an unscreened hybrid with a share of 1/ε∞ = 0.311 of exact exchange (with ε∞ from r²SCAN in our DFT code); the meta-GGA r²SCAN; or the GGA PBEsol. With less exact exchange a trapped carrier tends to spread further. The cell has 160 sites, on r²SCAN's lattice from our DFT code, with the Γ point alone, a cutoff of 400 eV and the PAW files N, O and Si_GW. The starting structure and the spin came from an earlier search over sites, shapes and spins, in r²SCAN and HSE06 in our DFT code. HSE06 relaxed it at that spin, aiming at forces under 0.05 eV/Å. Each method was then made self-consistent at that one structure and spin, from HSE06's orbitals. The contact term includes VASP's perturbative term for the core's polarisation at N and O, which VASP finds with a GGA's potential in every method. It leaves out the frozen core's polarisation at Si. The calculation is scalar-relativistic, with no spin–orbit coupling, and so has no g shift and no orbital term. It has no vibrations either. Nuclear spins, moments and abundances are from EasySpin's table, after Stone (IAEA INDC(NDS)-0658 and 0650).", "lab_check": "For nuclei other than transition-metal guests' own, the method passed its check against 73 measured couplings of 45 centres: HSE06's median error in a coupling's size was 7%, with 65 within 30%. DD-PBE0's was 7%, r²SCAN's 10% and PBEsol's 19%. HSE06's median error in 16 measured quadrupole couplings' sizes was 8%, and 58 of 71 centres had the point group of their source's model. Signs weren't checked, and many of the measured values were read from abstracts or from others' tables. Another 8 measured centres have no finished calculation.", "known_error": "In tests in HSE06 on a few centres, the largest coupling of the atom with the most spin changed by up to 7% in a cell twice as large (5 centres, in SiC, AlN, Si₃N₄ and HfO₂), by up to 3% with a higher cutoff and finer grids (9 centres), and by under 1% when relaxed further (10). In the first two of those tests, weaker couplings changed by up to 11% and 6%. All of those were at the Γ point. For five more centres in smaller cells of InGaZnO₄, In₂O₃ and ZnO, three of them at a mean-value point, the higher cutoff and finer grids changed none by over 4%. In narrower gaps the spin reaches further, and the errors are larger: for Se⁺ in Si, in PBEsol, 512 sites on a mesh changed the nearest Si's coupling by about 20%, and a weaker one by over a factor of two. Each PAW file was tested on a few small radicals or free ions, against all-electron X2C in PySCF in the same functional, with the coupling's operator by our own code. Each isotope below has VASP's error in a for the worst test with s-like spin, and for the worst with pure p or d spin, whose a comes from polarisation alone, where there was such a test. Those errors are percentages of the all-electron HSE06 value, and a positive one lies on the side away from zero. With p or d spin, much of r²SCAN's and PBEsol's difference from HSE06 in a is this error in the core's treatment, so b and the atoms' spins compare the functionals more fairly. The field gradients weren't tested in that way. Quadrupole couplings of B, Zn, Ga, Ge and In may be somewhat off. Searching 61 defects again, with three times the random moves, found a lower state at 7 of their 183 stable charges (4%).", "definitions": "Couplings are for H = S·A·I, with the state's whole spin S, and include the sign of the isotope's magnetic moment. The isotropic part a is the contact term. The axial part b is half of the dipolar principal value of largest size, so an axial tensor has a + 2b along its axis and a − b across it. At g = 2, 28.0 MHz splits a line by 1 mT. Vzz is the electric field gradient's principal value of largest size, and η is |Vxx − Vyy|/|Vzz|. In the methods other than HSE06, b and Vzz are from the principal values whose axes lie nearest to HSE06's. An atom's spin is the net spin, in electrons, of all the space that is nearer to it than to any other atom, so a vacancy's is shared among its neighbours. The parts by angular momentum are those within its PAW sphere, which misses much of a diffuse orbital and can take in some of a neighbour's. Places are in Å from the defect's middle. They and the axes are in the Cartesian frame of the primitive cell below. A small v is a vacancy.", "structure_in_HSE06": {"in_words": "One N lies between the sites, with 1 N at 1.37 Å and 2 Si at 1.84 Å. One N lies 0.90 Å from a 2-fold site of O, with 1 N at 1.37 Å and 2 Si at 1.84 Å. A 2-fold site of O is empty, 1.14 Å from the N and 2.51 Å from the N. Those two atoms are 1.37 Å apart. A host's atom between the sites, with an empty site beside it, has sometimes just swung aside, with its bonds whole.", "atoms_as_element_x_y_z_spin": ["N 0.00 0.06 0.05 0.50", "N 0.00 -0.81 -1.01 0.40", "Si 1.73 0.33 0.62 0.00", "Si -1.73 0.33 0.62 0.00", "Si -1.68 -1.16 -1.67 0.01", "Si 1.68 -1.16 -1.67 0.01"]}, "spin_on_all_atoms_by_element": {"HSE06": {"N": 0.96, "O": 0.01, "Si": 0.03}, "DD-PBE0": {"N": 0.97, "O": 0.01, "Si": 0.03}, "r²SCAN": {"N": 0.96, "O": 0.01, "Si": 0.03}, "PBEsol": {"N": 0.94, "O": 0.02, "Si": 0.04}}, "isotopes": {"¹⁴N": {"I": "1", "γ/2π_MHz/T": 3.078, "Q_barn": 0.02044, "natural_abundance_percent": 99.632, "tests_on_radicals": {"with s-like spin": {"all_electron_a_in_HSE06_MHz": 127, "VASP's_error_percent": {"HSE06": 2, "r²SCAN": 13, "PBEsol": 5}}, "with pure p spin": {"all_electron_a_in_HSE06_MHz": 26.2, "VASP's_error_percent": {"HSE06": 6, "r²SCAN": 67, "PBEsol": 22}}, "VASP's_error_in_b_in_HSE06_percent": 3}}, "²⁹Si": {"I": "1/2", "γ/2π_MHz/T": -8.465, "natural_abundance_percent": 4.6832, "tests_on_radicals": {"with s-like spin": {"all_electron_a_in_HSE06_MHz": -416, "VASP's_error_percent": {"HSE06": 1, "r²SCAN": -5, "PBEsol": 2}}, "with pure p spin": {"all_electron_a_in_HSE06_MHz": -145, "VASP's_error_percent": {"HSE06": 3, "r²SCAN": -15, "PBEsol": 8}}, "VASP's_error_in_b_in_HSE06_percent": -1}}, "¹⁷O": {"I": "5/2", "γ/2π_MHz/T": -5.774, "Q_barn": -0.0256, "natural_abundance_percent": 0.038, "tests_on_radicals": {"with s-like spin": {"all_electron_a_in_HSE06_MHz": -275, "VASP's_error_percent": {"HSE06": 3, "r²SCAN": 15, "PBEsol": 6}}, "with pure p spin": {"all_electron_a_in_HSE06_MHz": -58.8, "VASP's_error_percent": {"HSE06": 5, "r²SCAN": 69, "PBEsol": 19}}, "VASP's_error_in_b_in_HSE06_percent": 2}}}, "about_the_shells": "No symmetry was imposed on the runs. The approximate point group has those of the crystal's operations that keep the nearby atoms within 0.07 Å (0.2 Å in a flexible network, if its bonds match), and the main spins and their couplings within 15%, in HSE06 or on a mesh if one was run. Spins and tensors are averaged over it, since the supercell and its k-point often have less symmetry than the defect. Where they split like nuclei by more than that, the group found is too low. A shell is the nuclei of one element that lie about as far from the defect's middle and whose principal values match within about 5% of the largest, by symmetry or by chance. Its values are their mean, and its place, neighbours and axis are those of one of them. Only the defect's own atoms, those with the most spin and the most strongly coupled are given, and none that lies nearly as close to the defect's image in the next cell. The values are for one frozen structure, whose spin can be gathered on fewer atoms than ESR finds. A real centre that hops or tunnels between like distortions shows their average, and one on another of the host's sites may differ.", "approximate_point_group": "Cs", "shells": [{"nucleus": "¹⁴N", "count": 1, "role": "the defect's own and the one with the most spin in HSE06", "place_Å": "0.00 0.06 0.05", "neighbours": "1 N at 1.37 Å and 2 Si at 1.84 Å", "spin_on_each_atom": {"HSE06": 0.5, "DD-PBE0": 0.507, "r²SCAN": 0.493, "PBEsol": 0.463}, "spin_in_its_sphere_in_HSE06": {"s": 0.014, "p": 0.331}, "isotropic_a_MHz": {"HSE06": 22.7, "DD-PBE0": 24.9, "r²SCAN": 33.6, "PBEsol": 12.3}, "core's_part_of_a_in_HSE06_MHz": -26.6, "axial_b_MHz": {"HSE06": 26.8, "DD-PBE0": 27.2, "r²SCAN": 26.8, "PBEsol": 24.1}, "principal_values_in_HSE06_MHz": [76.3, -4.33, -3.85], "axis_of_b_in_HSE06": "0.00 0.79 -0.61", "quadrupole_coupling_eQVzz/h_MHz": {"HSE06": 3.62, "DD-PBE0": 3.62, "r²SCAN": 3.74, "PBEsol": 3.58}, "η_in_HSE06": 0.41}, {"nucleus": "¹⁴N", "count": 1, "role": "the defect's own", "place_Å": "0.00 -0.81 -1.01", "from_the_nearest_atom_with_the_most_spin_Å": 1.37, "neighbours": "1 N at 1.37 Å and 2 Si at 1.84 Å", "spin_on_each_atom": {"HSE06": 0.401, "DD-PBE0": 0.404, "r²SCAN": 0.391, "PBEsol": 0.378}, "spin_in_its_sphere_in_HSE06": {"s": 0.011, "p": 0.26}, "isotropic_a_MHz": {"HSE06": 17.8, "DD-PBE0": 19.5, "r²SCAN": 25.7, "PBEsol": 9.6}, "core's_part_of_a_in_HSE06_MHz": -21.1, "axial_b_MHz": {"HSE06": 21.4, "DD-PBE0": 21.7, "r²SCAN": 21.1, "PBEsol": 19.4}, "principal_values_in_HSE06_MHz": [60.7, -3.79, -3.53], "axis_of_b_in_HSE06": "0.00 0.80 -0.60", "quadrupole_coupling_eQVzz/h_MHz": {"HSE06": 3.76, "DD-PBE0": 3.78, "r²SCAN": 3.91, "PBEsol": 3.64}, "η_in_HSE06": 0.11}, {"nucleus": "²⁹Si", "count": 2, "place_Å": "-1.73 0.33 0.62", "from_the_nearest_atom_with_the_most_spin_Å": 1.84, "neighbours": "4 N at 1.69 to 1.84 Å", "spin_on_each_atom": {"HSE06": 0.005, "DD-PBE0": 0.004, "r²SCAN": 0.004, "PBEsol": 0.008}, "spin_in_its_sphere_in_HSE06": {"s": -0.002, "p": -0.004, "d": 0.004}, "isotropic_a_MHz": {"HSE06": 15.7, "DD-PBE0": 16.6, "r²SCAN": 17.4, "PBEsol": 12.6}, "axial_b_MHz": {"HSE06": 0.56, "DD-PBE0": 0.59, "r²SCAN": 0.62, "PBEsol": 0.52}, "principal_values_in_HSE06_MHz": [16.8, 15.4, 14.9], "axis_of_b_in_HSE06": "0.91 0.24 0.34"}, {"nucleus": "²⁹Si", "count": 2, "place_Å": "-1.68 -1.16 -1.67", "from_the_nearest_atom_with_the_most_spin_Å": 2.7, "neighbours": "4 N at 1.69 to 1.84 Å", "spin_on_each_atom": {"HSE06": 0.008, "DD-PBE0": 0.007, "r²SCAN": 0.007, "PBEsol": 0.011}, "spin_in_its_sphere_in_HSE06": {"s": -0.001, "p": -0.002, "d": 0.004}, "isotropic_a_MHz": {"HSE06": 12.7, "DD-PBE0": 13.5, "r²SCAN": 13.9, "PBEsol": 9.92}, "axial_b_MHz": {"HSE06": -0.86, "DD-PBE0": -0.84, "r²SCAN": -0.91, "PBEsol": -0.96}, "principal_values_in_HSE06_MHz": [14.3, 12.8, 11.0]}, {"nucleus": "¹⁴N", "count": 2, "place_Å": "2.02 -1.11 1.50", "from_the_nearest_atom_with_the_most_spin_Å": 2.75, "neighbours": "3 Si at 1.70 to 1.73 Å", "spin_on_each_atom": {"HSE06": 0.014, "DD-PBE0": 0.013, "r²SCAN": 0.018, "PBEsol": 0.021}, "spin_in_its_sphere_in_HSE06": {"s": 0.001, "p": 0.01}, "isotropic_a_MHz": {"HSE06": 2.68, "DD-PBE0": 2.62, "r²SCAN": 3.21, "PBEsol": 2.94}, "core's_part_of_a_in_HSE06_MHz": -0.71, "axial_b_MHz": {"HSE06": 0.94, "DD-PBE0": 0.89, "r²SCAN": 1.15, "PBEsol": 1.21}, "principal_values_in_HSE06_MHz": [4.55, 1.79, 1.7], "axis_of_b_in_HSE06": "0.86 -0.30 0.40", "quadrupole_coupling_eQVzz/h_MHz": {"HSE06": -2.32, "DD-PBE0": -2.35, "r²SCAN": -2.2, "PBEsol": -2.13}, "η_in_HSE06": 0.06}, {"nucleus": "¹⁴N", "count": 2, "place_Å": "-2.39 -2.53 -0.94", "from_the_nearest_atom_with_the_most_spin_Å": 3.66, "neighbours": "3 Si at 1.71 to 1.74 Å", "spin_on_each_atom": {"HSE06": 0.01, "DD-PBE0": 0.01, "r²SCAN": 0.013, "PBEsol": 0.016}, "spin_in_its_sphere_in_HSE06": {"s": 0.001, "p": 0.007}, "isotropic_a_MHz": {"HSE06": 3.06, "DD-PBE0": 2.97, "r²SCAN": 3.62, "PBEsol": 3.49}, "core's_part_of_a_in_HSE06_MHz": -0.48, "axial_b_MHz": {"HSE06": 0.64, "DD-PBE0": 0.6, "r²SCAN": 0.78, "PBEsol": 0.85}, "principal_values_in_HSE06_MHz": [4.33, 2.45, 2.4], "axis_of_b_in_HSE06": "0.95 0.31 0.08", "quadrupole_coupling_eQVzz/h_MHz": {"HSE06": -2.18, "DD-PBE0": -2.2, "r²SCAN": -2.06, "PBEsol": -2.02}, "η_in_HSE06": 0.2}, {"nucleus": "²⁹Si", "count": 2, "place_Å": "-2.81 -2.35 -4.14", "from_the_nearest_atom_with_the_most_spin_Å": 5.59, "neighbours": "1 O at 1.62 Å and 3 N at 1.72 to 1.75 Å", "spin_on_each_atom": {"HSE06": 0.001, "DD-PBE0": 0.001, "r²SCAN": 0.001, "PBEsol": 0.001}, "isotropic_a_MHz": {"HSE06": -1.61, "DD-PBE0": -1.5, "r²SCAN": -1.94, "PBEsol": -2.25}, "axial_b_MHz": {"HSE06": -0.2, "DD-PBE0": -0.2, "r²SCAN": -0.22, "PBEsol": -0.22}, "principal_values_in_HSE06_MHz": [-2.01, -1.44, -1.37], "axis_of_b_in_HSE06": "0.48 0.64 0.60"}, {"nucleus": "¹⁷O", "count": 1, "place_Å": "0.00 0.78 -3.90", "from_the_nearest_atom_with_the_most_spin_Å": 4.01, "neighbours": "2 Si at 1.62 Å", "spin_on_each_atom": {"HSE06": 0.004, "DD-PBE0": 0.004, "r²SCAN": 0.004, "PBEsol": 0.005}, "spin_in_its_sphere_in_HSE06": {"p": 0.002}, "isotropic_a_MHz": {"HSE06": -0.64, "DD-PBE0": -0.63, "r²SCAN": -0.93, "PBEsol": -0.67}, "core's_part_of_a_in_HSE06_MHz": 0.36, "axial_b_MHz": {"HSE06": -0.65, "DD-PBE0": -0.63, "r²SCAN": -0.75, "PBEsol": -0.77}, "principal_values_in_HSE06_MHz": [-1.94, 0.02, -0.01], "axis_of_b_in_HSE06": "0.00 -0.25 0.97", "quadrupole_coupling_eQVzz/h_MHz": {"HSE06": -5.23, "DD-PBE0": -5.26, "r²SCAN": -4.97, "PBEsol": -4.92}, "η_in_HSE06": 0.11}], "agreement_between_methods": {"about": "Each is against HSE06. The overlap is 1 − Σ|s − s′|/Σ(|s| + |s′|) over all atoms, and is 1 where their spins are the same. The counts and the mean are over the shells above that have a principal value of 5 MHz or more in HSE06, and the mean is of the changes' sizes, in the principal value whose axis lies nearest to that of HSE06's largest.", "DD-PBE0": {"overlap_of_the_atoms'_spins": 0.99, "shells_with_the_same_sign_of_a": "4 of 4", "same_strongest_shell": true, "mean_change_in_the_largest_principal_value_percent": 5}, "r²SCAN": {"overlap_of_the_atoms'_spins": 0.98, "shells_with_the_same_sign_of_a": "4 of 4", "same_strongest_shell": true, "mean_change_in_the_largest_principal_value_percent": 12}, "PBEsol": {"overlap_of_the_atoms'_spins": 0.94, "shells_with_the_same_sign_of_a": "4 of 4", "same_strongest_shell": true, "mean_change_in_the_largest_principal_value_percent": 20}}, "host_crystal": {"space_group": "Cmc2_1", "primitive_cell_Å": ["0.0000 0.0000 4.8559", "4.4423 2.7505 0.0000", "-4.4423 2.7505 0.0000"], "supercell_matrix": [[-2, 2, 1], [-2, -2, -1], [0, -2, 1]], "nearest_image_Å": 13.5}, "run_times": ["a rough start in PBEsol or PBEsol+U, an HSE06 relaxation, and the couplings in HSE06 and then in the three other methods, in VASP (160 atoms): 4,749 s on 16 vCPUs (Intel Xeon)."]}